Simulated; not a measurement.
{"formula": "HfNb2Au", "space_group": "P4mm", "property": "Bader charges", "method": {"name": "r²SCAN, with Bader's analysis of the density", "program": "our DFT code", "known_error": "In our tests on over 100 crystals, our DFT code's and VASP's mean charges of an element differed by 0.01 e in the median, and by about 0.3 e at most, in perchlorates, where our DFT code's match a calculation with all the electrons."}, "notes": ["Sites are numbered by element in the order of the structure's list, and are given only where an element's atoms differ by 0.05 e or more.", "A Bader charge is not an oxidation state: in a salt it's usually smaller, and in an alloy it also counts how the atoms share the space.", "Our own script averages the atoms' charges, and gives any maximum of the density on a bond between two like atoms of a non-metal or metalloid to those atoms.", "Electrons between the atoms, as in an electride, count as an atom's unless the density has a maximum there.", "The values leave out spin–orbit coupling."], "values": {"mean_charges_e": {"Hf": 1.15, "Nb": 0.16, "Au": -1.48}, "charges_of_unlike_sites_e": {"Nb1": 0.45, "Nb2": -0.13}, "mean_basin_volumes_Å3": {"Hf": 15.5, "Nb": 17.8, "Au": 23.6}}, "structure": {"cell": {"a": 3.417, "c": 6.39}, "sites": [["Hf", "1a", 0, 0, 0], ["Nb", "1a", 0, 0, 0.4828], ["Nb", "1b", 0.5, 0.5, 0.2621], ["Au", "1b", 0.5, 0.5, 0.7485]], "relaxed_in": "r²SCAN", "starting_structure": "a calculated one from the Alexandria database"}, "ground_state": {"method": "r²SCAN", "program": "our DFT code", "energy_above_hull_meV_per_atom": 95, "magnetic_order": "none"}, "run_times": {"this_property": ["Our DFT code, r²SCAN single point with Bader charges (4 atoms, 2,744 k-points): 46 s on 4 vCPUs (Intel Xeon)."]}}